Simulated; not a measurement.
{"formula": "Mg4P6N12S", "space_group": "I-43m", "property": "point defect", "of": {"defect": "interstitial S"}, "method": {"name": "r²SCAN supercell at one k-point, searched from several starting structures in PBEsol, relaxed in VASP, given its energies by single points in our DFT code, corrected for its size, and set against HSE06's band edges", "program": "VASP 6.6.1 for the supercells' structures, with our DFT code for their energies, our DFT code for the band edges and the permittivity, and pydefect 0.10.1 for the correction", "known_error": "This sort of defect wasn't checked systematically, but donors' levels deeper than 0.1 eV were 0.4 eV from measured ones on average, and anion vacancies' 0.6 eV; formation energies were 0.5 eV off for Schottky and Frenkel pairs, nearly all in halides, and a like calculation of neutral oxygen vacancies was 0.8 eV off. All those tests but the oxygen vacancies' had VASP's energies for the supercells, and not our DFT code's. The cells weren't relaxed again in our DFT code, which would usually change the energies only slightly. A capture's relaxation and emission peak are more sensitive to that."}, "notes": ["The remaining notes are on the crystal's structure and ground state.", "The gap in r²SCAN is typically 20 to 30% too narrow, by our tests."], "caution": "Some of these results are doubtful; see the notes after them.", "values": {"host_band_gap_eV": 6.35, "stable_charges": [1, 0, -1, -2], "transition_levels": [{"charges": "+1/0", "above_valence_band_eV": 1.03, "below_conduction_band_eV": 5.32}, {"charges": "0/-1", "above_valence_band_eV": 4.39, "below_conduction_band_eV": 1.96}, {"charges": "-1/-2", "above_valence_band_eV": 4.79, "below_conduction_band_eV": 1.56}], "formation_energy_with_fermi_level_at_valence_band_top_eV": {"+4": 2.04, "+3": 1.4, "+2": 1.47, "+1": 1.4, "0": 2.43, "-1": 6.82, "-2": 11.61}, "formation_energy_with_fermi_level_in_mid_gap_eV": 2.43, "growth_for_these_energies": {"favours_the_defect": "most", "chemical_potentials_from_elements_at_0_K_eV": {"S": -0.76}, "in_equilibrium_with": ["N₂ gas at 1000 K and 1 bar", "elemental P", "solid MgS from the Materials Project"]}, "opposite_growth": {"chemical_potentials_from_elements_at_0_K_eV": {"S": -3.62}, "in_equilibrium_with": ["N₂ gas at 1000 K and 1 bar", "solid MgP₄ from the Materials Project", "solid Mg₂PN₃ from the Materials Project"], "adds_to_formation_energy_eV": 2.86}, "unpaired_electrons": {"+1": 1, "0": 0, "-1": 1, "-2": 0}, "capture_of_a_carrier": {"charge_before": -1, "captures": "hole", "zero_phonon_line_eV": 4.39, "relaxation_energy_eV": null, "mean_phonon_energy_meV": null, "huang_rhys_factor": null, "classical_barrier_to_nonradiative_capture_eV": null, "emission_peak_if_radiative_eV": null, "emission_width_at_300_K_eV": null}}, "structure": {"cell": {"a": 8.285}, "sites": [["Mg", "8c", 0.1713, 0.1713, 0.1713], ["P", "12d", 0.25, 0.5, 0], ["N", "24g", 0.1428, 0.1428, 0.4173], ["S", "2a", 0, 0, 0]], "relaxed_in": "r²SCAN", "starting_structure": "a measured one from the Crystallography Open Database"}, "ground_state": {"method": "r²SCAN", "program": "our DFT code", "energy_above_hull_meV_per_atom": 0, "magnetic_order": "none"}, "notes_on_the_results": {"notes": ["Charges from +4 to −2 were calculated, in a supercell of 92 atoms whose images lie 11.7 Å apart. There, at one mean-value k-point, away from Γ, VASP relaxed 34 defect structures with PBEsol, and then, with r²SCAN, the best at each charge that the defect held. A relaxation stops, often at its first step in the second functional, once it is predicted to gain under 4 meV more in the first or 8 meV in the second, and that gain is counted. One that runs out of steps may have up to 50 meV left. The size correction (after Kumagai and Oba) uses a static permittivity of 7.4.", "Aligned by the mean electrostatic potential, HSE06's valence-band top lies 0.66 eV below r²SCAN's, and its conduction-band bottom 0.17 eV above r²SCAN's, whose gap is 5.52 eV with the supercell's settings. Unless it is said below, a deep level stays put while those edges move, so its depth changes by that edge's shift.", "The formation energies and levels are from single points in our DFT code with r²SCAN, at the same k-point, on the structures that VASP relaxed: the perfect cell's and the defect's at charges of +4, +3, +2, +1, 0, −1 and −2. The elements' energies are our DFT code's too, as the chemical potentials are. The structures, the spins, the orbitals that decide which states count and the relaxation that follows a capture are VASP's. So are r²SCAN's own gap and band edges above, and the energy by which the perfect crystal traps a carrier, which therefore compares only roughly with the energies here.", "At a charge of −2, it has 4 Mg at 2.42 Å, 1 S at 2.81 Å and 3 N at 2.83 Å, and one S atom has moved 0.7 Å away from it. At a charge of −1, with one unpaired electron and 89% of the atoms' spin on two S, it has 3 Mg at 2.29 to 2.44 Å and 1 S at 2.56 Å, and one S atom has moved 1.4 Å away from it. At a charge of 0, it has 1 S at 2.09 Å and 3 Mg at 2.35 to 2.51 Å, and one S atom has moved 1.2 Å away from it. At a charge of +1, with one unpaired electron and 72% of the atoms' spin on two S, it has 1 S at 2.00 Å and 1 Mg at 2.42 Å, and one S atom has moved 1.1 Å away from it.", "At a charge of +2 it or the atoms near it can rearrange, but the best such structure that was found misses being stable by 0.07 eV where it comes nearest: it has 2 N at 1.77 to 1.85 Å, and one Mg atom has moved 0.8 Å away from it.", "From its element at 0 K, whatever else that would form, it costs 0.76 eV less.", "At a charge of −1 the defect can capture a hole from the valence-band top, which frees 4.39 eV. The energy that the atoms then give to phonons is too sensitive to the small forces that were left on the initial structure, so it isn't given, and nor is what follows from it. Any error in HSE06's gap passes into these energies. The hole is taken from its band's edge, though by this method it first traps itself in this crystal, by 0.41 eV, which would lower the zero-phonon line by as much.", "N₂ is taken as no richer than at 1000 K and 1 bar, and all else is at 0 K. With the Fermi level less than 0.55 eV below the conduction-band bottom its energy is below zero, so it would form until it had pushed the Fermi level back.", "The size correction reaches 4.4 eV, so the energy at a charge of +4 and +3 is less sure. Each charge's spin was chosen at a k-point that splits degenerate levels, and in PBEsol unless another came close there, so a higher one may be the true one. Only its likeliest places were calculated, so a lower one may have been missed. Only the nearest neighbours are listed, so longer bonds may be left out. HSE06 often makes so wide a gap too narrow, by a few tenths of an eV or, in the widest, by over 2 eV, so levels may lie further from one edge or both than is given, and one just inside the true gap may be missed. The edges' error also passes into the formation energies of charged states, and of those with a shallow or localised carrier."]}, "run_times": {"this_property": ["Our DFT code, r²SCAN single point, 9 runs: from 11 s (23 atoms, 32 k-points) to 55 s (93 atoms, 1 k-point, spin-polarised, charged cell) on 4 vCPUs, summing to 4.5 min.", "Our DFT code, HSE06 single point with band energies (23 atoms, 3×3×3 k-mesh, bands at 2 k-points): 33 s on 16 vCPUs (AMD EPYC).", "Our DFT code, r²SCAN single point with band energies (23 atoms, 4×4×4 k-mesh, bands at 4 k-points): 13 s on 4 vCPUs (AMD EPYC).", "Our DFT code, r²SCAN DFPT Γ-point phonons, permittivity and Born charges with their ground state (23 atoms, 32 k-points, further k-points of its own for the field's response): 92 s on 16 vCPUs (Intel Xeon).", "pydefect, finite-size charge corrections, 34 runs: 2 to 4 s each on 4 vCPUs, summing to 84 s.", "Its runs, timed or not, include those on the perfect crystal, and any on an element, but not those behind its hull of competing phases."]}}